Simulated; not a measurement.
{"subject": "A step of wet etching: the Si–Si bond of SiF₃–SiH(SiH₃)₂, attacked in water by peracetic acid, as an oxidant, with 3 further water molecules", "context": "The cluster is a free molecule that stands for one site of silicon, with no lattice to hold it. The etchant is met in mixtures of HF, H₂O₂ and acetic acid. Clusters and etchants are crossed systematically, so this needn't be a workable etch, and one step's rate isn't a film's etch rate.", "cluster_smiles": "F[Si:1](F)(F)[SiH:2]([SiH3])[SiH3]", "etchant_smiles": "[OH:3][O:4]C(C)=O", "numbered_atoms": "1 is the centre, 2 leaves it, and 3 or an atom like it attacks, and parts from 4. Protons on N, O, S and halogens are free to move, so the names are of the starting forms.", "total_charge": 0, "method": {"search": "A learned potential (OrbMol-v2), with a correction for the solvent that we fitted to DFT, searched at random for the complexes, intermediates and saddles, with protons passing directly or by way of the other molecules. It kept only paths on which the named etchant breaks the named bond, though a water may bind the centre too, and which leave the cluster's other bonds whole. So an attack by another of the molecules, on another bond or on a capping group may be faster. Most of that search ran on a quicker network that we taught to copy the potential, which then refined the lowest. All structures are closed shells, so no path by way of radicals, or of the solid's own electrons and holes, was searched.", "structures_and_vibrations": "B3LYP-D4 in PySCF, in a C-PCM continuum of water with SMD's radii (but at least 2 Å for metals), then converged the lowest candidates, followed each saddle downhill to both its ends by relaxations in short steps, and gave the vibrations, by differences of its forces. Its basis is def2-SVP on H to F, and def2-TZVP on heavier atoms without the main groups' f functions, with diffuse functions on N, chalcogens and halogens. Every structure, vibration and energy here is from DFT or beyond. ", "energies": "Final energies are single points by PySCF, in the def2-TZVPD basis with density fitting, in SMD's continuum of water at 25 °C, with SMD18's radii for Br and I and at least 2 Å for each metal. Elements past Kr have def2's scalar-relativistic core potentials, and there is no other relativity, no spin–orbit coupling and no counterpoise correction. The second continuum is C-PCM, with 1.2 times the van der Waals radii (1.32 Å for H, and at least 2.4 Å for metals) and no surface tensions. The values in a vacuum are on the same structures. There most ions with two or more negative charges don't bind their last electrons, which only the basis holds in. CCSD(T) is a composite estimate of its basis limit in a vacuum, with ωB97M-V's solvation energy added: Hartree–Fock in quadruple zeta, MP2's correlation extrapolated from triple and quadruple zeta (both by PySCF), and Psi4's DLPNO-CCSD(T) less its local MP2 in triple zeta, with its normal cut-offs, but for a tight one on pairs and looser ones on triples. The bases are jun-cc-pV(n+d)Z for H, B to F and Al to Cl, cc-pwCVnZ for the d block, and aug-cc-pwCVnZ less its highest diffuse shell for the heavier p block, with core potentials from Cu on. The d block's outer cores and the heavier p block's d shells are correlated, and other cores are frozen. On 14 small reactions of ours, the local approximation was 0.014 eV (0.6% of their mean size) from canonical CCSD(T) on average, and at most 0.04 eV (3%), and bound every complex a little too weakly.", "charges_and_bond_orders": "Charges, Wiberg's bond orders (both in intrinsic atomic orbitals) and frontier levels are ωB97M-V's in SMD. Atoms are numbered by their lines in that point's own structure, and angles are in degrees.", "free_energies": "A free energy adds to each method's energy the zero-point and thermal terms of a rigid rotor and harmonic oscillator, with Grimme's free-rotor entropy for soft modes, at 1 mol/L. Each state is the lowest arrangement that was found for it, with no symmetry number or entropy of conformers, so values are for one bond. Changes of conformer and of hydrogen bonds, the moves of protons away from an intermediate's centre or within the reactants' and products' complexes, and a metal's uptake of water are all taken to be fast.", "barriers_and_rates": "The barrier is the largest rise in free energy along the path, from the separate reactants, their complex, or any intermediate that is reached before that rise's top. B3LYP-D4, with estimated thermal terms, judges which minima off the path are so reached. But where such a minimum seemed deep enough to raise the barrier, and its way in lay within about 30 kJ/mol of that top, ωB97M-V at 25 °C settles it for all methods. Every method's barrier is along the path that is lowest by ωB97M-V, which needn't be its own lowest. Rates are Eyring's, with no tunnelling or recrossing. The continuum is that of pure water at 25 °C at every temperature, which is a rough stand-in for a hot or concentrated bath, and its own entropy is counted in the energy. Bringing molecules together costs a gas's entropy here, so a barrier from the separate reactants probably grows too fast with temperature, by roughly 15 kJ/mol in 100 K, and these rates give no reliable activation energy."}, "known_errors": "These calculations missed their check against measurements, in every method. On 31 measured rates of molecules in water, ωB97M-V's barriers are 13 kJ/mol (17%) off on average, which is over a hundredfold in rate. It orders 49 of 53 clearly different pairs of molecules' rates rightly, but its differences are about as far off as the measured ones are large. Against 19 etch rates of Si, Ge and their compounds, each taken as one site's barrier, it's 27 kJ/mol (30%) off, and orders only 16 of 21 clear pairs rightly, so it doesn't predict selectivities. Its 22 activation energies are 30 kJ/mol (51%) too low on average. No molecule tested an oxidation, fluoride's attack on Si, or any bond of Si or Ge but Si–O, and nothing tested HfO₂, ZrO₂, a low-k film or any III–V compound but AlN. For Si–Si and Si–H bonds, ωB97M-V's barriers are 4 kJ/mol (5%) off on average against five etch rates of silicon, in baths with no oxidant. In our oxidations by peroxides, ωB97M-V is on average 14 kJ/mol (about 12% of the barrier) above CCSD(T) at 100 highest saddles whose O–O is over 1.7 Å, by up to 49, but on average level with it at 292 shorter ones. So a barrier with a long O–O is probably too high, and its choice between two mechanisms with unlike O–O lengths is unreliable. The products' complex is the lowest oxidised form that was found, which may lie further steps beyond the last saddle. In our own tests, three new searches in place of the one, with an earlier and less thorough way of following them up, moved 102 barriers by 4 kJ/mol (6%) on average, 13 of them by over 10, and by at most 26. Converging and vibrating the structures again in a triple-zeta basis on every atom moved 21 smaller cases' barriers by 1.2 kJ/mol (1.4%) on average, and by at most 4. The forces leave out the grid's response. Adding it, on a finer grid, moved 34 structures' free energies by 0.3 kJ/mol on average (0.4% of a typical barrier), and by at most 3.", "separate_reactants": {"about": "The zero of every level is the cluster alone at 1 mol/L, and the etchant together with its waters at 1 mol/L, each in the continuum.", "cluster": {"centre": "Si2", "centre's_charge": 1.71, "centre's_neighbours": [{"atoms": "Si2–Si5", "group": "SiH(Si)(Si), which leaves", "length_ang": 2.321, "bond_order": 0.93, "charge": -0.08}, {"atoms": "Si2–F1", "group": "F", "length_ang": 1.605, "bond_order": 0.64, "charge": -0.58, "hydrogen_bonds_accepted": 0, "angle_from_the_leaving_atom": 113}, {"atoms": "Si2–F3", "group": "F", "length_ang": 1.605, "bond_order": 0.65, "charge": -0.57, "hydrogen_bonds_accepted": 0, "angle_from_the_leaving_atom": 114}, {"atoms": "Si2–F4", "group": "F", "length_ang": 1.605, "bond_order": 0.65, "charge": -0.57, "hydrogen_bonds_accepted": 0, "angle_from_the_leaving_atom": 114}], "highest_filled_eV": -10.146, "lowest_empty_eV": 0.851}, "etchant_with_its_waters": {"molecules": "C₂H₄O₃ + 3 H₂O", "highest_filled_eV": -11.032}}, "mechanism": "oxidation in several steps", "lowest_path_found": [{"point": "the reactants' complex", "molecules": "Si₄H₇F₃ + C₂H₄O₃ + 3 H₂O", "free_energy_at_25_C_kJ_per_mol": {"ωB97M-V": 23.3, "PBE0-D3(BJ)": 30.1, "r²SCAN-D4": 24.9, "LC-ωPBE-D3(BJ)": 26.9, "ωB97M-V in C-PCM": 29.2}, "energy_without_thermal_terms_by_ωB97M-V_kJ_per_mol": -32.9, "centre": "Si2", "centre's_charge": 1.69, "centre's_neighbours": [{"atoms": "Si2–Si5", "group": "SiH(Si)(Si), which leaves", "length_ang": 2.322, "bond_order": 0.93, "charge": -0.07}, {"atoms": "Si2–F1", "group": "F", "length_ang": 1.606, "bond_order": 0.64, "charge": -0.57, "hydrogen_bonds_accepted": 0, "angle_from_the_leaving_atom": 117}, {"atoms": "Si2–F3", "group": "F", "length_ang": 1.605, "bond_order": 0.64, "charge": -0.57, "hydrogen_bonds_accepted": 0, "angle_from_the_leaving_atom": 116}, {"atoms": "Si2–F4", "group": "F", "length_ang": 1.615, "bond_order": 0.63, "charge": -0.58, "hydrogen_bonds_accepted": 0, "angle_from_the_leaving_atom": 111}], "imaginary_modes_counted_as_real_per_cm": ["2i"]}, {"point": "saddle 1", "what": "Between the two ends of its descents, Si2–O8 forms and H23 moves from O8 to O13.", "unstable_mode_per_cm": "372i", "that_mode_mostly_changes": ["O13–H23", "O8–H23"], "free_energy_at_25_C_kJ_per_mol": {"ωB97M-V": 30.8, "PBE0-D3(BJ)": 33.0, "r²SCAN-D4": 23.3, "LC-ωPBE-D3(BJ)": 30.4, "ωB97M-V in C-PCM": 42.2}, "energy_without_thermal_terms_by_ωB97M-V_kJ_per_mol": -24.9, "centre": "Si2", "centre's_charge": 1.66, "centre's_neighbours": [{"atoms": "Si2–Si5", "group": "SiH(Si)(Si), which leaves", "length_ang": 2.332, "bond_order": 0.91, "charge": -0.08}, {"atoms": "Si2–F1", "group": "F", "length_ang": 1.655, "bond_order": 0.57, "charge": -0.61, "hydrogen_bonds_accepted": 0, "angle_from_the_leaving_atom": 99}, {"atoms": "Si2–F3", "group": "F", "length_ang": 1.623, "bond_order": 0.61, "charge": -0.58, "hydrogen_bonds_accepted": 0, "angle_from_the_leaving_atom": 123}, {"atoms": "Si2–F4", "group": "F", "length_ang": 1.622, "bond_order": 0.62, "charge": -0.59, "hydrogen_bonds_accepted": 0, "angle_from_the_leaving_atom": 122}, {"atoms": "Si2–O8", "group": "OH(O)", "length_ang": 2.13, "bond_order": 0.27, "charge": -0.41, "hydrogen_bonds_accepted": 0, "angle_from_the_leaving_atom": 88}], "other_changing_bonds": [{"atoms": "O8–H23", "length_ang": 1.17, "bond_order": 0.46}, {"atoms": "O13–H23", "length_ang": 1.251, "bond_order": 0.38}]}, {"point": "intermediate 1", "what": "an adduct", "molecules": "Si₄C₂H₁₀O₃F₃⁻ + H₃O⁺ + 2 H₂O", "free_energy_at_25_C_kJ_per_mol": {"ωB97M-V": 22.7, "PBE0-D3(BJ)": 20.0, "r²SCAN-D4": 7.1, "LC-ωPBE-D3(BJ)": 23.3, "ωB97M-V in C-PCM": 39.2}, "energy_without_thermal_terms_by_ωB97M-V_kJ_per_mol": -39.7, "centre": "Si2", "centre's_charge": 1.68, "centre's_neighbours": [{"atoms": "Si2–Si5", "group": "SiH(Si)(Si), which leaves", "length_ang": 2.36, "bond_order": 0.84, "charge": -0.09}, {"atoms": "Si2–F1", "group": "F", "length_ang": 1.695, "bond_order": 0.51, "charge": -0.64, "hydrogen_bonds_accepted": 0, "angle_from_the_leaving_atom": 89}, {"atoms": "Si2–F3", "group": "F", "length_ang": 1.638, "bond_order": 0.6, "charge": -0.6, "hydrogen_bonds_accepted": 0, "angle_from_the_leaving_atom": 126}, {"atoms": "Si2–F4", "group": "F", "length_ang": 1.64, "bond_order": 0.59, "charge": -0.6, "hydrogen_bonds_accepted": 0, "angle_from_the_leaving_atom": 125}, {"atoms": "Si2–O8", "group": "O(O)", "length_ang": 1.81, "bond_order": 0.5, "charge": -0.52, "hydrogen_bonds_accepted": 1, "angle_from_the_leaving_atom": 85}]}, {"point": "saddle 2", "what": "Between the two ends of its descents, Si2–O9 forms, Si5–O8 forms, Si2–Si5 breaks and O8–O9 breaks.", "unstable_mode_per_cm": "423i", "that_mode_mostly_changes": ["O8–O9", "Si5–O8"], "free_energy_at_25_C_kJ_per_mol": {"ωB97M-V": 48.9, "PBE0-D3(BJ)": 39.3, "r²SCAN-D4": 5.5, "LC-ωPBE-D3(BJ)": 65.3, "ωB97M-V in C-PCM": 62.6}, "energy_without_thermal_terms_by_ωB97M-V_kJ_per_mol": -11.6, "centre": "Si2", "centre's_charge": 1.75, "centre's_neighbours": [{"atoms": "Si2–Si5", "group": "SiH(Si)(Si), which leaves", "length_ang": 2.421, "bond_order": 0.69, "charge": -0.04}, {"atoms": "Si2–F1", "group": "F", "length_ang": 1.678, "bond_order": 0.53, "charge": -0.62, "hydrogen_bonds_accepted": 0, "angle_from_the_leaving_atom": 89}, {"atoms": "Si2–F3", "group": "F", "length_ang": 1.636, "bond_order": 0.6, "charge": -0.6, "hydrogen_bonds_accepted": 0, "angle_from_the_leaving_atom": 128}, {"atoms": "Si2–F4", "group": "F", "length_ang": 1.634, "bond_order": 0.59, "charge": -0.6, "hydrogen_bonds_accepted": 0, "angle_from_the_leaving_atom": 125}, {"atoms": "Si2–O8", "group": "O(O)", "length_ang": 1.72, "bond_order": 0.61, "charge": -0.56, "hydrogen_bonds_accepted": 0, "angle_from_the_leaving_atom": 74}, {"atoms": "Si2–O9", "group": "O(C)(O)", "length_ang": 2.844, "bond_order": 0.04, "charge": -0.3, "hydrogen_bonds_accepted": 0, "angle_from_the_leaving_atom": 105}], "other_changing_bonds": [{"atoms": "Si5–O8", "length_ang": 2.554, "bond_order": 0.16}, {"atoms": "O8–O9", "length_ang": 1.623, "bond_order": 0.73}]}, {"point": "the products' complex", "molecules": "Si₄H₉O₂F₃ + C₂H₄O₂ + 2 H₂O", "free_energy_at_25_C_kJ_per_mol": {"ωB97M-V": -506.7, "PBE0-D3(BJ)": -484.3, "r²SCAN-D4": -499.1, "LC-ωPBE-D3(BJ)": -501.4, "ωB97M-V in C-PCM": -496.3}, "energy_without_thermal_terms_by_ωB97M-V_kJ_per_mol": -575.0, "centre": "Si2", "centre's_charge": 2.02, "centre's_neighbours": [{"atoms": "Si2–Si5", "group": "SiH(O)(Si)(Si), which leaves", "length_ang": 3.089, "bond_order": 0, "charge": 0.69}, {"atoms": "Si2–F1", "group": "F", "length_ang": 1.671, "bond_order": 0.54, "charge": -0.64, "hydrogen_bonds_accepted": 0}, {"atoms": "Si2–F3", "group": "F", "length_ang": 1.628, "bond_order": 0.61, "charge": -0.59, "hydrogen_bonds_accepted": 0}, {"atoms": "Si2–F4", "group": "F", "length_ang": 1.731, "bond_order": 0.46, "charge": -0.6, "hydrogen_bonds_accepted": 1}, {"atoms": "Si2–O8", "group": "O(Si)", "length_ang": 1.636, "bond_order": 0.72, "charge": -1.01, "hydrogen_bonds_accepted": 0}, {"atoms": "Si2–O13", "group": "OH₂", "length_ang": 1.712, "bond_order": 0.58, "charge": -0.74, "hydrogen_bonds_accepted": 0}]}], "barrier": {"at_25_C_kJ_per_mol": {"ωB97M-V": 48.9, "PBE0-D3(BJ)": 39.3, "r²SCAN-D4": 24.9, "LC-ωPBE-D3(BJ)": 65.3, "ωB97M-V in C-PCM": 62.6}, "range_over_the_methods_kJ_per_mol": 40.4, "that_range_as_percent_of_ωB97M-V's_barrier": 83, "by_ωB97M-V_it_runs": "from the separate reactants to saddle 2", "its_parts_by_ωB97M-V_kJ_per_mol": {"energy_in_a_vacuum": 68.9, "the_continuum": -80.5, "zero_point_energy": 2.4, "thermal_enthalpy": -2.1, "minus_T_times_entropy": 60.3}, "the_same_rise_by_the_structures'_B3LYP-D4_kJ_per_mol": 36.1}, "rates": [{"celsius": 25, "barrier_by_ωB97M-V_kJ_per_mol": 48.9, "log10_of_the_rate_per_second_with_1_mol_per_L_of_etchant": {"ωB97M-V": 4.2, "PBE0-D3(BJ)": 5.9, "r²SCAN-D4": 8.4, "LC-ωPBE-D3(BJ)": 1.4, "ωB97M-V in C-PCM": 1.8}, "log10_of_the_dilute_rate_constant_from_the_separate_reactants_by_ωB97M-V_L_per_mol_s": 4.2}, {"celsius": 80, "barrier_by_ωB97M-V_kJ_per_mol": 60.3, "log10_of_the_rate_per_second_with_1_mol_per_L_of_etchant": {"ωB97M-V": 4.0, "PBE0-D3(BJ)": 5.4, "r²SCAN-D4": 7.8, "LC-ωPBE-D3(BJ)": 1.5, "ωB97M-V in C-PCM": 1.9}}], "other_minima": [{"point": "intermediate 2", "what": "an adduct", "molecules": "Si₄H₉OF₃ + C₂H₄O₃ + 2 H₂O", "free_energy_at_25_C_kJ_per_mol": {"ωB97M-V": 19.3, "PBE0-D3(BJ)": 21.3, "r²SCAN-D4": 13.9, "LC-ωPBE-D3(BJ)": 17.0, "ωB97M-V in C-PCM": 28.9}, "energy_without_thermal_terms_by_ωB97M-V_kJ_per_mol": -36.0, "centre": "Si2", "centre's_charge": 1.67, "centre's_neighbours": [{"atoms": "Si2–Si5", "group": "SiH(Si)(Si), which leaves", "length_ang": 2.336, "bond_order": 0.89, "charge": -0.08}, {"atoms": "Si2–F1", "group": "F", "length_ang": 1.744, "bond_order": 0.45, "charge": -0.61, "hydrogen_bonds_accepted": 1, "angle_from_the_leaving_atom": 89}, {"atoms": "Si2–F3", "group": "F", "length_ang": 1.636, "bond_order": 0.61, "charge": -0.59, "hydrogen_bonds_accepted": 0, "angle_from_the_leaving_atom": 124}, {"atoms": "Si2–F4", "group": "F", "length_ang": 1.693, "bond_order": 0.51, "charge": -0.64, "hydrogen_bonds_accepted": 0, "angle_from_the_leaving_atom": 94}, {"atoms": "Si2–O13", "group": "OH₂", "length_ang": 1.727, "bond_order": 0.58, "charge": -0.72, "hydrogen_bonds_accepted": 0, "angle_from_the_leaving_atom": 123}], "imaginary_modes_counted_as_real_per_cm": ["122i"]}], "net_reaction": {"about": "That bond's reaction with the neutral reagent, between separate molecules in the continuum with no explicit water, each at 1 mol/L but for water, which is pure. The path's own products may differ from these, as by taking up water. Against eight measured equilibria, ωB97M-V's net reactions are 28 kJ/mol (109%) too favourable for the four in which HF replaces a borate's OH, and 6 (47%) off on average for the rest.", "smiles": "CC(=O)OO + F[Si](F)(F)[SiH]([SiH3])[SiH3] >> CC(=O)O + F[Si](F)(F)O[SiH]([SiH3])[SiH3]", "free_energy_at_25_C_kJ_per_mol": {"ωB97M-V": -513.3, "PBE0-D3(BJ)": -488.4, "r²SCAN-D4": -496.0, "LC-ωPBE-D3(BJ)": -504.8, "CCSD(T)": -524.2, "ωB97M-V in C-PCM": -514.0}, "energy_without_thermal_terms_by_ωB97M-V_kJ_per_mol": -519.9}, "other_saddles_or_held_points": {"about": "These are the structures' own B3LYP-D4 energies, with no thermal terms, above the reactants' complex. None is on the paths above.", "list": [{"between": ["the reactants' complex", "intermediate 2"], "is_a_saddle": true, "energy_kJ_per_mol": 6.8, "changing_bonds_ang": ["Si–O 2.26"]}, {"between": ["the products' complex", "an adduct"], "is_a_saddle": true, "energy_kJ_per_mol": 12.7, "changing_bonds_ang": ["Si–Si 2.44", "Si–O 1.79", "Si–O 2.68", "O–O 1.58"]}, {"between": ["the reactants' complex", "an adduct"], "is_a_saddle": true, "energy_kJ_per_mol": 20.1, "changing_bonds_ang": ["Si–O 1.90", "O–H 1.20", "O–H 1.23"]}, {"between": ["intermediate 1", "an adduct"], "is_a_saddle": true, "energy_kJ_per_mol": 21.4, "changing_bonds_ang": ["Si–O 2.83"]}, {"between": ["intermediate 2", "an adduct"], "is_a_saddle": true, "energy_kJ_per_mol": 22.5, "changing_bonds_ang": ["Si–O 2.05", "O–H 1.20", "O–H 1.21"]}]}, "starts_in_the_search": 7879, "doubts": ["Some of these results are doubtful; see the notes after them."], "series": ["SiF₃ bound to a larger piece of Si or SiGe, in which what changes is the group that leaves", "SiF₃–SiH(SiH₃)₂ with each etchant"], "structures_ang": {"the separate cluster": ["F -1.877 -1.024 -1.741", "Si -0.274 -1.018 -1.811", "F 0.135 -2.561 -1.978", "F 0.072 -0.350 -3.229", "Si 0.701 0.040 0.011", "Si 0.075 -1.179 1.920", "Si -0.079 2.257 0.021", "H 2.165 -0.032 -0.237", "H 0.531 -2.586 1.795", "H -1.403 -1.144 2.047", "H 0.693 -0.558 3.118", "H 0.526 2.979 1.167", "H -1.556 2.243 0.164", "H 0.292 2.932 -1.248"], "the reactants' complex": ["F 1.041 -2.494 -0.352", "Si 1.587 -1.814 0.996", "F 2.575 -0.634 0.542", "F 2.607 -2.930 1.562", "Si 0.012 -1.255 2.609", "Si 0.383 0.980 3.266", "Si -2.146 -1.667 1.779", "O -0.155 -0.066 -0.289", "O -0.577 1.243 0.085", "C 0.172 2.220 -0.478", "C -0.248 3.560 0.038", "O 1.066 2.008 -1.271", "O 0.058 -1.747 -3.782", "O 2.037 -0.208 -2.714", "O -1.818 -0.802 -2.101", "H 0.305 -2.163 3.752", "H -0.897 1.729 3.267", "H 0.945 0.986 4.642", "H 1.344 1.647 2.355", "H -2.979 -2.235 2.871", "H -2.098 -2.641 0.659", "H -2.768 -0.406 1.311", "H -0.847 -0.344 -0.993", "H -1.202 3.513 0.578", "H 0.539 3.916 0.723", "H -0.313 4.260 -0.806", "H 0.806 -1.181 -3.459", "H -0.067 -1.501 -4.711", "H 2.579 0.265 -3.363", "H 1.641 0.495 -2.155", "H -2.372 -1.532 -1.784", "H -1.207 -1.202 -2.779"], "saddle 1": ["F 2.384 -0.847 -3.182", "Si 1.461 -0.690 -1.817", "F 2.720 -0.557 -0.800", "F 0.881 -2.205 -1.850", "Si 0.161 1.129 -2.479", "Si 0.054 2.767 -0.804", "Si -1.989 0.389 -3.091", "O 0.489 -0.602 0.076", "O -0.920 -0.799 -0.067", "C -1.618 -0.339 1.003", "C -3.087 -0.518 0.787", "O -1.091 0.150 1.978", "O 1.205 -2.402 1.529", "O 2.798 -1.135 3.151", "O 1.448 1.168 2.669", "H 0.833 1.696 -3.680", "H -1.013 2.438 0.172", "H -0.259 4.083 -1.420", "H 1.348 2.876 -0.081", "H -2.004 -1.081 -3.305", "H -2.403 1.055 -4.354", "H -2.971 0.730 -2.033", "H 0.840 -1.481 0.764", "H -3.303 -1.188 -0.053", "H -3.518 0.475 0.579", "H -3.534 -0.901 1.716", "H 1.693 -3.074 1.025", "H 1.856 -1.996 2.192", "H 2.364 -0.247 3.048", "H 2.699 -1.365 4.088", "H 1.864 1.655 1.941", "H 0.613 0.815 2.295"], "intermediate 1": ["F -0.634 3.280 1.160", "Si -0.165 1.650 1.149", "F -1.262 1.269 2.304", "F 1.265 2.013 1.865", "Si -0.530 1.596 -1.182", "Si -2.509 2.764 -1.648", "Si 1.281 2.690 -2.194", "O 0.311 -0.086 0.966", "O 0.734 -0.706 2.218", "C 0.023 -1.798 2.527", "C 0.471 -2.372 3.839", "O -0.871 -2.253 1.836", "O 2.226 -1.081 -0.690", "O -1.467 -2.397 -0.822", "O 0.693 -2.484 -2.083", "H -0.621 0.231 -1.764", "H -3.625 2.294 -0.783", "H -2.320 4.219 -1.416", "H -2.915 2.569 -3.067", "H 2.532 1.907 -1.993", "H 1.073 2.859 -3.658", "H 1.471 4.036 -1.591", "H 1.589 -0.636 -0.076", "H 1.350 -1.853 4.239", "H 0.690 -3.441 3.696", "H -0.365 -2.286 4.549", "H 1.009 -3.405 -2.098", "H 2.653 -0.367 -1.190", "H -1.254 -2.216 0.126", "H -1.986 -1.634 -1.123", "H 1.382 -1.904 -1.532", "H -0.228 -2.459 -1.564"], "saddle 2": ["F -2.623 -2.158 2.386", "Si -1.556 -2.070 1.094", "F -1.690 -3.665 0.757", "F -0.239 -1.915 2.050", "Si -2.861 -0.237 0.203", "Si -2.239 0.752 -1.821", "Si -2.963 1.366 1.927", "O -0.796 -1.622 -0.382", "O 0.520 -2.472 -0.809", "C 1.575 -1.703 -0.910", "C 2.789 -2.435 -1.416", "O 1.589 -0.502 -0.634", "O 3.390 1.487 -0.935", "O 1.891 2.951 0.449", "O 0.244 1.167 1.039", "H -4.229 -0.814 0.028", "H -0.891 1.365 -1.726", "H -3.197 1.828 -2.205", "H -2.226 -0.249 -2.922", "H -2.050 1.026 3.048", "H -4.345 1.442 2.479", "H -2.603 2.718 1.424", "H 0.568 0.433 0.461", "H 3.624 -2.241 -0.727", "H 2.615 -3.513 -1.511", "H 3.051 -2.014 -2.399", "H 2.866 0.646 -0.879", "H 4.240 1.300 -0.505", "H 1.155 2.247 0.742", "H 2.570 2.406 -0.143", "H 1.464 3.622 -0.114", "H 0.358 0.853 1.950"], "the products' complex": ["F 2.927 -0.615 2.155", "Si 2.351 -0.286 0.621", "F 3.698 -0.914 -0.045", "F 1.689 -0.150 -0.974", "Si 1.589 2.673 0.170", "Si -0.721 2.689 0.614", "Si 2.028 2.786 -2.140", "O 2.272 1.329 0.874", "O -1.166 -1.583 -0.373", "C -1.525 -1.068 -1.438", "C -2.912 -1.178 -1.976", "O -0.702 -0.355 -2.177", "O 1.003 -1.280 0.978", "O -2.177 -2.754 1.971", "O 0.255 -2.369 3.046", "H 2.222 3.845 0.832", "H -1.360 3.852 -0.059", "H -0.985 2.786 2.075", "H -1.354 1.444 0.109", "H 1.999 4.209 -2.576", "H 1.017 2.045 -2.937", "H 3.375 2.232 -2.443", "H -2.431 -3.681 1.845", "H -3.416 -0.210 -1.814", "H -2.890 -1.364 -3.058", "H -3.465 -1.966 -1.451", "H 0.209 -1.379 0.356", "H -0.684 -2.563 2.763", "H 0.190 -0.274 -1.752", "H -1.984 -2.415 1.070", "H 0.761 -1.722 1.934", "H 0.189 -1.763 3.802"], "intermediate 2": ["F -0.755 0.035 0.723", "Si -0.531 0.524 -0.936", "F -0.075 2.010 -0.426", "F -0.183 0.914 -2.546", "Si -2.742 -0.089 -1.371", "Si -2.734 -2.434 -1.465", "Si -4.152 0.592 0.374", "O 0.639 0.392 2.937", "O 1.285 1.635 2.652", "C 2.531 1.484 2.146", "C 3.164 2.820 1.906", "O 3.036 0.405 1.914", "O 0.774 -0.607 -0.983", "O 2.256 -1.001 -3.024", "O 1.778 -1.842 0.944", "H -3.236 0.443 -2.672", "H -1.861 -2.915 -2.570", "H -2.204 -2.977 -0.186", "H -4.098 -2.987 -1.678", "H -3.855 -0.189 1.603", "H -3.968 2.035 0.684", "H -5.582 0.376 0.021", "H 0.098 0.251 2.115", "H 2.574 3.639 2.333", "H 4.177 2.809 2.334", "H 3.253 2.958 0.816", "H 1.349 -0.757 -1.821", "H 1.140 -1.148 -0.158", "H 2.880 -1.727 -2.860", "H 1.746 -1.279 -3.803", "H 2.177 -1.112 1.474", "H 1.118 -2.256 1.523"]}, "notes_on_the_results": {"doubts": ["For intermediate 2: a further imaginary mode of 122i cm⁻¹ remained, though it was pushed along that mode and relaxed again."]}, "run_times": ["search by a learned potential (OrbMol-v2) plus a model of solvation (32 atoms): 1,045 s on 32 vCPUs (Intel Xeon).", "convergence of saddles, with the descents to their ends, by B3LYP-D4 in C-PCM water, in PySCF, 7 runs (32 atoms): 984 to 1,867 s each on 16 vCPUs (AMD EPYC, Intel Xeon).", "relaxation of the lowest candidates by B3LYP-D4 in C-PCM water, in PySCF, 6 runs (32 atoms): 349 to 1,182 s each on 16 vCPUs (AMD EPYC, Intel Xeon).", "vibrations by B3LYP-D4 in C-PCM water, in PySCF, 7 runs (32 atoms): 779 to 2,143 s each on 32 vCPUs (AMD EPYC, Intel Xeon).", "def2-TZVPD single points in PySCF, in four functionals in SMD water, and in ωB97M-V also in C-PCM and a vacuum, 11 runs (32 atoms): 761 to 1,387 s each on 8 vCPUs (AMD EPYC, Intel Xeon).", "search by a learned potential (OrbMol-v2) plus a model of solvation, 3 runs (14 to 18 atoms): 23 to 634 s each on 16 vCPUs (AMD EPYC).", "relaxation of the lowest candidates by B3LYP-D4 in C-PCM water, in PySCF, 2 runs (14 to 15 atoms): 75 to 437 s each on 8 vCPUs (AMD EPYC, Intel Xeon).", "vibrations by B3LYP-D4 in C-PCM water, in PySCF, 3 runs (14 to 18 atoms): 191 to 214 s each on 16 vCPUs (AMD EPYC, Intel Xeon).", "relaxation of the lowest candidates by B3LYP-D4 in C-PCM water, in PySCF, 3 runs (8 to 18 atoms): 30 to 246 s each on 4 vCPUs (AMD EPYC).", "search by a learned potential (OrbMol-v2) plus a model of solvation, 2 runs (8 to 9 atoms): 22 to 279 s each on 4 vCPUs (AMD EPYC).", "vibrations by B3LYP-D4 in C-PCM water, in PySCF, 2 runs (8 to 9 atoms): 50 to 58 s each on 4 vCPUs (AMD EPYC).", "def2-TZVPD single points in PySCF, in four functionals in SMD water, and in ωB97M-V also in C-PCM and a vacuum, 5 runs (8 to 18 atoms): 44 to 325 s each on 4 vCPUs (AMD EPYC)."]}